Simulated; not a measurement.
{"formula": "La2ScCrS6", "space_group": "P2_1/c", "property": "altermagnetism and spin splitting", "method": {"name": "r²SCAN", "program": "dft", "known_error": "Its classing of a given order agreed with a second analysis for all 137 antiferromagnets in our tests, and r²SCAN overstated the largest splitting by 40% in the one metal that we set against photoemission (Yang et al., arXiv:2405.12575)."}, "notes": ["These values belong to the calculated collinear order, which may well not be the real one, and another order would have others.", "A mean splitting is over a k-mesh with points where symmetry allows no splitting, which in our tests made it typically 5% too low, and can hide most of a small one.", "The remaining notes are on the crystal's structure and ground state.", "r²SCAN can choose the wrong magnetic order, or give one to a crystal that really has none."], "caution": "Some of these results are doubtful; see the notes after them.", "values": {"is_altermagnet": true, "largest_spin_moment_within_a_sphere_μB": 2.7, "wave_type": "d", "mean_splitting_in_the_top_1_eV_of_filled_states_eV": 0.03, "mean_splitting_in_the_bottom_1_eV_of_empty_states_eV": 0.063, "largest_splitting_in_those_filled_states_eV": 0.153, "is_clearly_below_other_sorts_of_order": false, "best_other_order_less_best_altermagnet_meV_per_magnetic_atom": 0.2}, "structure": {"cell": {"a": 6.489, "b": 7.056, "c": 11.411, "beta": 124.03}, "sites": [["La", "4e", 0.2829, 0.0917, 0.7513], ["Sc", "2a", 0, 0, 0], ["Cr", "2d", 0.5, 0, 0.5], ["S", "4e", 0.1537, 0.021, 0.2576], ["S", "4e", 0.2425, 0.6856, 0.0504], ["S", "4e", 0.3735, 0.199, 0.0516]], "relaxed_in": "r²SCAN", "starting_structure": "a calculated one from the Alexandria database"}, "ground_state": {"method": "r²SCAN", "program": "dft", "energy_above_hull_meV_per_atom": 13, "magnetic_order": "antiferromagnetic"}, "notes_on_the_results": {"notes": ["In the calculated order, spins are parallel out to 6.49 Å, and opposed in all of the Cr–Cr pairs at 6.71 Å and in all at 6.76 Å. The real crystal's pattern can be another.", "It is an altermagnet, of d-wave type. No translation or inversion takes one spin's atoms to the other's, but a twofold screw rotation does. So the two spins' bands are split, with a sign that changes across two surfaces through Γ. Of the orders that were searched, the best that isn't an altermagnet lies within 0.5 meV per Cr of it, which is too close to rank. That compares the best order of each sort on the structure and k-points of the search's rougher runs, and so leaves out what each gains by relaxing. An order that alternates from cell to cell is no altermagnet. For each of the 7 distinct ways to double the cell, the one that is most like this order was also run, with no atom moved from this order's own relaxed structure. The lowest of those, which alternates across the (100) planes, lies within 0.5 meV per Cr of it, which is too close to rank. The energy that is given for the best other order counts the lowest of the doubled cells too.", "The splittings leave out spin–orbit coupling, and are between each band and the same band of the other spin at its k-point. The largest splitting found in the top 1 eV of the filled states is 0.15 eV, between −0.59 and −0.44 eV from the valence top, at a point near k = (0.1, 0.12, −0.43). Bands are paired in order of energy, which understates a splitting where they cross. Here k is in the reciprocal axes of the conventional cell.", "The remaining notes are on the crystal's structure and ground state.", "Without a U, the gap in r²SCAN of a compound with moments on an open d shell can be several times too narrow."]}, "run_times": {"this_property": ["r²SCAN single point, 8 runs (spin-polarised): from 24 s (20 atoms, 64 k-points) to 70 s (40 atoms, 32 k-points) on 16 vCPUs (AMD EPYC), summing to 6.3 min."]}}